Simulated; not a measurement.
{"formula": "Ba4Si3Br2", "space_group": "P2_1/c", "property": "surface energy and band edges", "of": {"face": "(0 1 0)", "termination": "Ba, with Ba at 0.31 Å and Ba at 0.42 Å beneath it as cut"}, "method": {"name": "r²SCAN+rVV10 on a slab, with HSE06 for the band edges that are marked so", "program": "dft", "known_error": "In our tests on ten faces, ionisation energies were on average 0.4 eV off in HSE06 and 0.8 in r²SCAN, and up to 1.1 and 1.7 too low (MgO), and seven faces' affinities 0.3 and 0.4 eV off on average, and up to 0.9 and 1.2; the surface energy is untested."}, "notes": ["The slab is bare and stoichiometric. A learned potential (PET-OMat) chose its cut and starting positions, from which r²SCAN+rVV10 relaxed it, with its middle held. A reconstruction may have been missed."], "caution": "Some of these results are doubtful; see the notes after them.", "values": {"surface_energy_J_per_m2": 0.61, "ionisation_energy_eV": 2.87, "electron_affinity_eV": 2.43, "ionisation_energy_hse06_eV": 2.97, "electron_affinity_hse06_eV": 2.27, "gap_at_face_eV": 0.44, "tensile_surface_stress_averaged_over_directions_N_per_m": 0.4, "outer_atoms_move_out_from_slab_middle_A": {"Ba": -0.12}}, "structure": {"cell": {"a": 15.03, "b": 8.83, "c": 8.817, "beta": 101.93}, "sites": [["Ba", "4e", 0.044, 0.2114, 0.0215], ["Ba", "4e", 0.1478, 0.558, 0.8734], ["Ba", "4e", 0.332, 0.6634, 0.2654], ["Ba", "4e", 0.3504, 0.1768, 0.1195], ["Si", "4e", 0.0884, 0.5631, 0.2409], ["Si", "4e", 0.1868, 0.5678, 0.4933], ["Si", "4e", 0.1999, 0.1321, 0.8042], ["Br", "4e", 0.3676, 0.9939, 0.4488], ["Br", "4e", 0.4925, 0.6394, 0.6335]], "relaxed_in": "r²SCAN+rVV10", "starting_structure": "a measured one from the Crystallography Open Database", "slab": {"atoms": 108, "thickness_A": 26.5, "surface_cell": {"a": 8.82, "b": 15.03, "gamma": 78.1}}}, "ground_state": {"method": "r²SCAN+rVV10", "program": "dft", "energy_above_hull_meV_per_atom": 0, "magnetic_order": "none"}, "notes_on_the_results": {"notes": ["Relaxing moves Br atoms by up to 3.0 Å, so the values are of a face that has rearranged, and may no longer end as it was cut.", "The cut breaks 10.8 Ba–Si (3.35 to 3.74 Å) and 6.2 Ba–Br (3.29 to 3.37 Å) bonds per nm², besides 4.6 Ba–Ba (3.79 to 3.96 Å) and 1.5 Ba–Si (3.91 Å) contacts, for the two new faces together.", "The remaining notes are on the crystal's structure and ground state.", "In r²SCAN+rVV10, a gap as narrow as this crystal's is often half the real one, or less."]}, "run_times": {"this_property": ["The learned potential PET-OMat, first guess at the structure, which DFT may not use (36 atoms): 14 s on 4 vCPUs (AMD EPYC).", "The learned potential PET-OMat, screening and relaxations of candidate slabs, 4 runs: from 56 s (at most 128 atoms, 1 face) to 7.2 min (at most 128 atoms, 13 faces) on 16 vCPUs, summing to 14 min.", "r²SCAN+rVV10 relaxation in a fixed cell, 8 runs (cell with vacuum): from 40 s (36 atoms, 9 k-points, 6 steps) to 2.6 min (108 atoms, 6 k-points, 4 steps) on 16 vCPUs, summing to 11 min.", "r²SCAN+rVV10 single point, 15 runs: from 13 s (36 atoms, 4 k-points, cell with vacuum) to 2.9 min (108 atoms, 8 k-points, cell with vacuum) on 16 vCPUs, summing to 16 min.", "r²SCAN+rVV10 single point with band energies, 6 runs: from 10 s (36 atoms, 24 k-points, bands at 1 k-point) to 8.8 min (108 atoms, 8 k-points, bands at 17 k-points, cell with vacuum) on 16 vCPUs, summing to 18 min.", "HSE06 single point with band energies (36 atoms, 4 k-points, bands at 5 k-points): 53 s on 32 vCPUs (Intel Xeon).", "HSE06 single point, 4 runs (4 k-points, cell with vacuum): from 61 s (36 atoms) to 8.3 min (72 atoms) on 16 vCPUs (Intel Xeon), summing to 19 min.", "Together these used 21 vCPU-hours.", "These runs were for 4 cuts of its faces together."]}}